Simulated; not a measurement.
{"formula": "ZnBeSe2", "space_group": "Cm", "property": "Seebeck coefficient against doping and temperature", "of": {"carriers": "electrons"}, "method": {"name": "Boltzmann equation at a constant relaxation time, on r²SCAN's bands with spin–orbit coupling", "program": "The DFT code and BoltzTraP2 26.3.1", "known_error": "In our only tests with gaps over 1 eV in r²SCAN, on three oxides and TiCoSb, whose gaps reach 2.2 eV, it fell short of all 14 measured coefficients, typically by a third."}, "notes": ["BoltzTraP2 interpolated the bands from 539 k-points that symmetry leaves distinct, and misses further points near the edges by about 1 meV.", "Each mass is that of one parabolic band with as many electrons and the same conductivity or Seebeck coefficient.", "The values without an axis are for grains of all orientations side by side. In so low a symmetry the axes are the conductivity's principal ones, which are found anew at each doping and temperature.", "While one sign of carrier conducts, the coefficient depends on how the relaxation time changes with energy, and not on its length. The second set of values has scattering in proportion to the density of states, which in doped crystals missed measurements by more, nearly always falling short, and sometimes had the wrong sign.", "Doping only moves the Fermi level in the static crystal's bands, which is crude at 10²¹ per cm³. Phonon drag and polarons are left out, and whether the crystal can be so doped or so heated isn't calculated.", "The remaining notes are on the crystal's structure and ground state.", "The gap in r²SCAN is typically 20 to 30% too narrow, by our tests."], "caution": "Some of these results are doubtful; see the notes after them.", "values": {"net_doping_per_cm3": [1e+18, 1e+19, 1e+20, 1e+21], "seebeck_coefficient_microvolt_per_K": {"300 K": [-342, -197, -111, -32], "600 K": [-533, -345, -187, -67], "900 K": [-621, -425, -243, -103]}, "seebeck_coefficient_with_scattering_by_density_of_states_microvolt_per_K": {"300 K": [-232, -61, -23, -7], "600 K": [-367, -179, -60, -18], "900 K": [-461, -268, -112, -33]}, "seebeck_coefficient_by_axis_microvolt_per_K": {"best conducting": {"300 K": [-343, -198, -112, -35], "600 K": [-536, -347, -190, -74], "900 K": [-627, -431, -250, -113]}, "second": {"300 K": [-342, -197, -112, -35], "600 K": [-534, -346, -188, -74], "900 K": [-625, -429, -247, -110]}, "third": {"300 K": [-341, -196, -110, -24], "600 K": [-529, -340, -181, -49], "900 K": [-609, -413, -230, -75]}}, "conductivity_over_relaxation_time_1e18_per_ohm_m_s": {"300 K": [0.12, 1.1, 8.0, 60], "600 K": [0.088, 0.85, 7.5, 58], "900 K": [0.074, 0.73, 6.9, 55]}, "conductivity_over_relaxation_time_by_axis_1e18_per_ohm_m_s": {"best conducting": {"300 K": [0.13, 1.2, 8.6, 67], "600 K": [0.094, 0.91, 8.1, 66], "900 K": [0.081, 0.8, 7.6, 65]}, "second": {"300 K": [0.13, 1.1, 8.2, 62], "600 K": [0.09, 0.87, 7.7, 61], "900 K": [0.076, 0.76, 7.1, 60]}, "third": {"300 K": [0.11, 1.0, 7.3, 50], "600 K": [0.08, 0.77, 6.7, 46], "900 K": [0.065, 0.64, 6.0, 42]}}, "fermi_level_above_the_conduction_band_bottom_eV": {"300 K": [-0.02, 0.05, 0.15, 0.4], "600 K": [-0.15, -0.02, 0.12, 0.39], "900 K": [-0.31, -0.13, 0.07, 0.36]}, "conductivity_mass_in_electron_masses": {"300 K": [0.23, 0.26, 0.35, 0.47], "600 K": [0.32, 0.33, 0.38, 0.49], "900 K": [0.38, 0.38, 0.41, 0.51]}, "seebeck_mass_in_electron_masses": {"300 K": [0.31, 0.43, 0.88, 1.1], "600 K": [0.68, 0.73, 0.92, 1.2], "900 K": [0.9, 0.91, 0.99, 1.2]}, "highest_power_factor_over_relaxation_time_1e10_W_per_m_K2_s": {"300 K": 10, "600 K": 30, "900 K": 58}, "doping_at_that_power_factor_per_cm3": {"300 K": 1e+20, "600 K": 3e+20, "900 K": 1e+21}, "seebeck_coefficient_at_that_power_factor_microvolt_per_K": {"300 K": -98, "600 K": -123, "900 K": -103}, "with_a_coefficient_of_at_least_100_microvolt_per_K": {"highest_power_factor_over_relaxation_time_1e10_W_per_m_K2_s": {"300 K": 10}, "doping_at_that_power_factor_per_cm3": {"300 K": 1e+20}, "seebeck_coefficient_at_that_power_factor_microvolt_per_K": {"300 K": -101}}, "gap_of_these_bands_eV": 2.92}, "structure": {"cell": {"a": 12.651, "b": 3.815, "c": 6.663, "beta": 99.62}, "sites": [["Zn", "2a", 0, 0, 0], ["Zn", "2a", 0.244, 0, 0.7361], ["Be", "2a", 0.4933, 0, 0.4861], ["Be", "2a", 0.7489, 0, 0.2486], ["Se", "2a", 0.1955, 0, 0.0757], ["Se", "2a", 0.4391, 0, 0.7872], ["Se", "2a", 0.6731, 0, 0.5305], ["Se", "2a", 0.9292, 0, 0.3205]], "relaxed_in": "r²SCAN", "starting_structure": "a calculated one from the Alexandria database"}, "ground_state": {"method": "r²SCAN", "program": "dft", "energy_above_hull_meV_per_atom": 19, "magnetic_order": "none"}, "notes_on_the_results": {"notes": ["The bands have a gap of 2.92 eV, against a gap of 3.01 eV without spin–orbit coupling.", "Within 0.3 eV of their bottom, the conduction bands have minima at Γ (one valley), at the zone-boundary point k = (0.5, 0.5, −0.5) (2 valleys, 0.10 eV higher) and at the zone-boundary point k = (1, 0, 0) (one valley, 0.11 eV higher). Here k is in the reciprocal axes of the conventional cell. Valleys with a barrier of under 15 meV between them count as one.", "The highest power factor is sought among the dopings of 10¹⁷ to 10²¹ per cm³ that give the coefficient the carriers' own sign, and leave the Fermi level within 0.5 eV of the gap. At 900 K it is still rising at one of those limits. At 300 K its coefficient is under 100 μV/K in size, so the carriers' own conduction of heat would leave a poor thermoelectric."]}, "run_times": {"this_property": ["r²SCAN+SOC single point with band energies, 4 runs (8 atoms, 72 k-points): from 5 s (bands at 9 k-points) to 26 s (bands at 232 k-points) on 16 vCPUs (AMD EPYC), summing to 66 s.", "BoltzTraP2, band interpolation and Boltzmann transport (8 atoms, 18 bands, 539 irreducible k-points): 38 s on 4 vCPUs (Intel Xeon).", "BoltzTraP2, band interpolation and search for valleys (8 atoms, 18 bands, 539 irreducible k-points): 27 s on 4 vCPUs (Intel Xeon).", "Together these used 22 vCPU-minutes."]}}